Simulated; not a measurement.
{"formula": "Bi2TeO6", "space_group": "Cmce", "property": "core-level shift in X-ray photoemission", "of": {"line": "Bi 4f", "reference": "bismuth, in space group 166"}, "method": {"name": "r²SCAN without spin–orbit coupling, with a core electron taken out of one atom in a supercell of 108 atoms, and the valence electrons relaxed (ΔSCF). Our own script subtracts the reference crystal's result", "program": "VASP 6.6.1, with our DFT code and pydefect 0.10.1 for a charged supercell's images", "known_error": "In our tests on 16 lines of oxides with a gap, 11 shifts were 0.4 to 1.5 eV above the measured ones, by 1.1 on average, and the others, which were Ti's and those of the narrow-gap Bi₂O₂Se, were up to 0.8 below them."}, "notes": ["The hole leaves the supercell charged. The screening part includes a correction of +0.33 eV for its periodic images, with the electrons' permittivity of 5.2 to 5.7 that our DFT code gives in r²SCAN.", "Counted from the valence band's top, as the known error's measurements of such crystals are too, a shift tells as much of that top as of the atom's charge. Counted from the Fermi level, as most spectra are, the line would lie higher by up to that top's real distance from the conduction band. The top is r²SCAN's, whose error differs between kinds of state, so a small shift between two crystals with unlike tops may be the functional's.", "A positive shift is a higher binding energy than the reference's. The initial-state part is from the level's depth in the ground state, and the screening part is positive where the hole is screened less well than in the reference. Satellites, vibrations and surfaces are left out.", "The level's depth is from the crystal's own cell, and the screening part from two runs of the supercell with the same settings, with the hole and without. There the hole's atom is a species of its own, and the others may have softer PAW files.", "The reference was calculated at its measured structure.", "The remaining notes are on the crystal's structure and ground state.", "A real form can lie above another if it is made at high pressure or temperature. DFT can also misrank two forms, as r²SCAN puts rutile above anatase, and hcp Co above bcc."], "caution": "Some of these results are doubtful; see the notes after them.", "values": {"binding_energy_from_the_valence_band_top_eV": 157.05, "binding_energy_shift_eV": 0.05, "initial_state_part_eV": -1.25, "screening_part_eV": 1.3, "counted_from": "the valence band's top", "reference_counted_from": "the Fermi level"}, "structure": {"cell": {"a": 5.387, "b": 16.665, "c": 5.386}, "sites": [["Bi", "8f", 0, 0.1729, 0.4869], ["Te", "4a", 0, 0, 0], ["O", "8e", 0.25, 0.2483, 0.25], ["O", "8e", 0.25, 0.4721, 0.25], ["O", "8f", 0, 0.1094, 0.0778]], "relaxed_in": "r²SCAN", "starting_structure": "a calculated one from the Materials Project"}, "ground_state": {"method": "r²SCAN", "program": "our DFT code", "energy_above_hull_meV_per_atom": 8, "magnetic_order": "none"}, "notes_on_the_results": {"notes": ["In the supercell of the reference, bismuth, the hole raises the Fermi level by 0.3 eV, so these energies may all be too low by up to that much.", "The remaining notes are on the crystal's structure and ground state.", "The crystal lies 8 meV per atom above another structure of this formula, one from our own calculations in space group P2_1/c.", "Without spin–orbit coupling, a wide gap in r²SCAN of an oxide of Bi is typically within about 10% of the measured edge of absorption."]}, "run_times": {"this_property": ["Our DFT code, r²SCAN DFPT permittivity and Born charges with their ground state (18 atoms, 72 k-points, 144-point k-mesh for the field's response in a reduced basis): 94 s on 16 vCPUs (AMD EPYC).", "pydefect, image-charge correction: 2 s on 4 vCPUs (AMD EPYC).", "Its runs, timed or not, include those on its reference."]}}